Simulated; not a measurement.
{"formula": "Ca2TeO5", "space_group": "C2/c", "property": "phonon spectrum", "method": {"name": "harmonic phonons by finite displacements in r²SCAN", "program": "The DFT code for the forces and phonopy 4.13 for the interpolation, with our own scripts for the force constants and sums", "known_error": "In our tests of r²SCAN on insulators without moments, the highest optical frequency at Γ, without any longitudinal shift, was typically 1.3% from the measured one (91 crystals) and the entropy at 298 K 1.2% (62), with nine in ten within about 6 and 4%, but one soft polar mode was 30% too low."}, "notes": ["The force constants are from frozen waves at 6 distinct wavevectors, on a superlattice that is at least 11 Å across.", "The LO–TO splitting is from Born charges and ε∞ found by perturbation theory with r²SCAN.", "The optical frequencies at Γ are without the shift of the longitudinal modes.", "The sums over the modes are given whether or not the crystal survives to each temperature, and leave out anharmonicity and thermal expansion.", "An instability between the calculated wavevectors could be missed, as could a weak one to a uniform strain.", "The Debye temperature is that of a Debye spectrum with the same mean frequency, and can lie far from the usual one, which rests on the sound waves.", "The dispersion's lines are in the reciprocal axes of the conventional cell, and run from Γ up to the wave that doubles the primitive cell. A point with * is interpolated, which is least sure for the lowest branches, and can make a real mode imaginary. At ζ = 0 the longitudinal modes have their shift for that direction.", "Wavevectors q are in the reciprocal axes of the conventional cell.", "The values leave out spin–orbit coupling.", "The remaining notes are on the crystal's structure and ground state.", "The gap in r²SCAN is typically 20 to 30% too narrow, by our tests."], "structure": {"cell": {"a": 12.021, "b": 5.632, "c": 7.229, "beta": 123.25}, "sites": [["Ca", "8f", 0.1566, 0.48, 0.4923], ["Te", "4a", 0, 0, 0], ["O", "4e", 0, 0.84, 0.25], ["O", "8f", 0.0559, 0.3009, 0.1358], ["O", "8f", 0.1813, 0.0907, 0.6264]], "relaxed_in": "r²SCAN", "starting_structure": "a calculated one from the Open Quantum Materials Database"}, "values": {"has_imaginary_modes": false, "highest_frequency_cm-1": 771, "optical_frequencies_at_gamma_cm-1": [91, 103, 157, 157, 161, 169, 185, 193, 202, 229, 235, 241, 242, 245, 247, 260, 274, 277, 279, 289, 292, 311, 334, 338, 366, 366, 404, 427, 427, 443, 459, 474, 479, 508, 510, 593, 594, 608, 641, 643, 656, 699, 700, 718, 720], "highest_longitudinal_frequency_at_gamma_cm-1": 771, "frequencies_at_zone_boundary_cm-1": {"q = (1, 0, 0)": [70, 84, 90, 110, 141, 148, 156, 159, 166, 187, 188, 191, 201, 214, 241, 241, 250, 258, 266, 273, 281, 284, 291, 302, 311, 335, 344, 369, 378, 402, 405, 419, 464, 474, 481, 485, 515, 533, 594, 597, 622, 648, 665, 685, 703, 716, 726, 729], "q = (0, 0, 1/2)": [72, 72, 103, 103, 148, 148, 169, 169, 175, 175, 200, 200, 214, 214, 228, 228, 244, 244, 255, 255, 276, 276, 305, 305, 353, 353, 365, 365, 396, 396, 436, 436, 456, 456, 478, 478, 511, 511, 615, 615, 632, 632, 671, 671, 706, 706, 724, 724], "q = (1/2, 1/2, 0)": [77, 87, 100, 123, 124, 141, 146, 154, 167, 184, 185, 194, 198, 212, 233, 237, 240, 252, 255, 260, 261, 283, 299, 319, 331, 339, 354, 369, 380, 412, 412, 433, 448, 456, 477, 499, 527, 532, 578, 606, 620, 649, 650, 656, 696, 726, 728, 754], "q = (1, 0, 1/2)": [82, 82, 106, 106, 140, 140, 160, 160, 182, 182, 200, 200, 220, 220, 231, 231, 245, 245, 258, 258, 273, 273, 305, 305, 348, 348, 358, 358, 381, 381, 422, 422, 474, 474, 480, 480, 529, 529, 593, 593, 623, 623, 690, 690, 702, 702, 722, 722], "q = (1/2, 1/2, 1/2)": [95, 103, 119, 122, 130, 136, 150, 167, 174, 183, 188, 196, 200, 212, 225, 228, 240, 244, 250, 253, 256, 272, 319, 329, 338, 350, 364, 367, 399, 399, 424, 427, 440, 461, 475, 477, 519, 532, 595, 602, 618, 626, 661, 676, 710, 712, 734, 739]}, "dispersion_cm-1": {"(ζ, 0, 0)": {"ζ = 0": [0, 0, 0, 95, 103, 157, 157, 162, 169, 185, 202, 228, 229, 235, 242, 245, 247, 253, 260, 274, 277, 280, 289, 299, 311, 338, 341, 366, 366, 421, 427, 443, 459, 474, 479, 482, 508, 510, 594, 600, 608, 641, 656, 699, 700, 718, 720, 732], "ζ = 1/2*": [45, 59, 100, 100, 107, 146, 151, 161, 167, 195, 196, 197, 216, 221, 245, 248, 251, 255, 261, 273, 278, 282, 289, 303, 311, 340, 342, 367, 373, 410, 415, 431, 464, 468, 481, 484, 513, 523, 595, 605, 616, 634, 660, 697, 699, 717, 722, 732], "ζ = 1": [70, 84, 90, 110, 141, 148, 156, 159, 166, 187, 188, 191, 201, 214, 241, 241, 250, 258, 266, 273, 281, 284, 291, 302, 311, 335, 344, 369, 378, 402, 405, 419, 464, 474, 481, 485, 515, 533, 594, 597, 622, 648, 665, 685, 703, 716, 726, 729]}, "(0, ζ, 0)": {"ζ = 0": [0, 0, 0, 91, 103, 157, 157, 161, 169, 185, 193, 217, 229, 235, 241, 242, 245, 256, 260, 277, 279, 289, 291, 292, 330, 334, 338, 366, 389, 404, 427, 427, 443, 459, 479, 504, 510, 550, 593, 594, 608, 641, 643, 663, 700, 718, 720, 771], "ζ = 1/2*": [68, 91, 106, 112, 128, 140, 146, 152, 167, 174, 193, 198, 203, 210, 228, 231, 244, 248, 254, 256, 268, 287, 306, 317, 335, 344, 345, 368, 384, 410, 418, 421, 445, 461, 478, 498, 524, 538, 581, 601, 620, 622, 657, 678, 696, 727, 728, 750], "ζ = 1": [70, 84, 90, 110, 141, 148, 156, 159, 166, 187, 188, 191, 201, 214, 241, 241, 250, 258, 266, 273, 281, 284, 291, 302, 311, 335, 344, 369, 378, 402, 405, 419, 464, 474, 481, 485, 515, 533, 594, 597, 622, 648, 665, 685, 703, 716, 726, 729]}, "(0, 0, ζ)": {"ζ = 0": [0, 0, 0, 95, 103, 157, 157, 161, 169, 185, 201, 202, 229, 235, 242, 242, 245, 247, 260, 274, 277, 285, 289, 311, 327, 338, 366, 366, 391, 404, 427, 443, 459, 474, 479, 487, 508, 510, 594, 608, 634, 641, 656, 691, 699, 716, 718, 720], "ζ = 1/4*": [42, 56, 89, 96, 110, 143, 161, 166, 177, 188, 197, 199, 222, 229, 234, 240, 240, 249, 258, 261, 276, 280, 296, 310, 341, 344, 363, 369, 394, 410, 412, 450, 458, 466, 475, 484, 508, 510, 601, 613, 631, 641, 658, 685, 700, 713, 721, 722], "ζ = 1/2": [72, 72, 103, 103, 148, 148, 169, 169, 175, 175, 200, 200, 214, 214, 228, 228, 244, 244, 255, 255, 276, 276, 305, 305, 353, 353, 365, 365, 396, 396, 436, 436, 456, 456, 478, 478, 511, 511, 615, 615, 632, 632, 671, 671, 706, 706, 724, 724]}}, "density_of_states": {"bin_width_cm-1": 40, "percent_of_modes": [0, 2, 6, 7, 9, 9, 11, 4, 7, 5, 5, 6, 4, 3, 2, 5, 5, 4, 5, 0]}, "mean_frequency_cm-1": 363, "mean_frequency_by_element_cm-1": {"Ca": 216, "Te": 256, "O": 443}, "debye_temperature_of_the_mean_frequency_K": 695, "widest_gap_cm-1": 28, "branch_groups": [{"branches": 38, "range_cm-1": [0, 550], "kinetic_energy_percent": {"O": 54, "Ca": 31, "Te": 14}}, {"branches": 10, "range_cm-1": [578, 771], "kinetic_energy_percent": {"O": 94}}], "zero_point_energy_meV_per_atom": 67.4, "vibrational_free_energy_meV_per_atom": {"50 K": 67, "100 K": 66, "200 K": 58, "298 K": 42, "600 K": -41, "1000 K": -208}, "vibrational_entropy_J_per_K_mol_atoms": {"50 K": 0.9, "100 K": 4.1, "200 K": 11.8, "298 K": 18.6, "600 K": 33.6, "1000 K": 45.7}, "isochoric_heat_capacity_J_per_K_mol_atoms": {"50 K": 2.3, "100 K": 7.4, "200 K": 15.0, "298 K": 19.0, "600 K": 23.1, "1000 K": 24.2}, "isochoric_specific_heat_at_298_K_J_per_g_K": 0.528, "mean_on_site_force_constant_N_per_m": {"Ca": 125, "Te": 737, "O": 217}, "rms_displacement_along_one_axis_at_298_K_Å": {"Ca": 0.081, "Te": 0.058, "O": 0.087}, "rms_displacement_along_one_axis_at_0_K_Å": {"Ca": 0.047, "Te": 0.028, "O": 0.057}, "rms_displacement_by_axis_at_298_K_Å": {"Ca": {"a": 0.079, "b": 0.081, "c": 0.079}, "Te": {"a": 0.059, "b": 0.058, "c": 0.058}, "O": {"a": 0.09, "b": 0.084, "c": 0.088}}}, "ground_state": {"method": "r²SCAN", "program": "dft", "energy_above_hull_meV_per_atom": 40, "magnetic_order": "none"}, "notes_on_the_results": {"notes": ["The zone's boundary is listed only where a wave doubles the cell. The softest mode there has 65% of its kinetic energy on Te and 28% on O, and moves the atoms mostly along c.", "The remaining notes are on the crystal's structure and ground state.", "Another structure of this formula, one built by analogy with a form of Ca₂UO₅, in space group P2_1/c, lies 38 meV per atom below the crystal."]}, "run_times": {"this_property": ["r²SCAN single point (16 atoms, 128 k-points): 24 s on 4 vCPUs (Intel Xeon).", "r²SCAN single point, 117 runs: from 10 s (16 atoms, 128 k-points) to 52 s (32 atoms, 64 k-points) on 16 vCPUs (Intel Xeon), summing to 50 min.", "r²SCAN DFPT permittivity and Born charges with their ground state (16 atoms, 48 k-points, further k-points of its own for the field's response): 20 s on 16 vCPUs (Intel Xeon).", "phonopy, phonon spectrum and thermal properties from given force constants (16 atoms): 8 s on 4 vCPUs (AMD EPYC).", "phonopy, phonon density of states from given force constants (16 atoms): 5 s on 4 vCPUs (AMD EPYC).", "phonopy, phonon dispersion from given force constants (16 atoms): 2 s on 4 vCPUs (AMD EPYC).", "Together these used 13 vCPU-hours."]}}